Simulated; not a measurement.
{"film": "TiAl", "face": "γ-TiAl(110)", "precursor": "Ti(N(CH3)2)3Cp", "co_reactants": ["Al(CH3CH(CH2)CH3)3"], "abbreviations": {"CH3CH(CH2)CH3": "isobutyl, C4H9", "CpH": "cyclopentadiene, C5H6", "Cp": "cyclopentadienyl, C5H5"}, "about": "A calculated cycle of thermal atomic layer deposition (ALD), in growth on one face of the film itself, so it says nothing of nucleation on another material. Its values are calculated, and use a measurement only where they say so. The precursor and the process may never have been tried, and volatility wasn't calculated. * marks an adsorbed species, (g) a gas and (s) a solid. Formulas show which atoms are joined, and no multiple bonds.", "caveat": "In rev-vdW-DF2's tests of this slab with Cl, CO and an adatom, a finer k-mesh than the energies' moved an energy of adsorption by up to 0.02 eV (1.3%), a wider cell (where the site was the same) by 0.02 eV (1.4%), and more held layers by 0.09 eV (6.0%), where the percentages are of those energies' mean size. The film is taken to be this form of the crystal, though it may grow in another, or be amorphous. The clean slab has no moment in rev-vdW-DF2, but r²SCAN+rVV10 has a magnetic state that is 5 meV an atom lower, which isn't used.", "series": ["Thermal ALD on γ-TiAl(110) with Al(CH3CH(CH2)CH3)3, in which the metal's precursor changes", "Thermal ALD on γ-TiAl(110) from Ti(N(CH3)2)3Cp, in which the co-reactant changes", "Thermal ALD from Ti(N(CH3)2)3Cp and Al(CH3CH(CH2)CH3)3, in which the film or its face changes"], "conditions": "Ti(N(CH3)2)3Cp at 10 Pa for 2 s, then Al(CH3CH(CH2)CH3)3 at 100 Pa for 10 s, each followed by 5 s in vacuum.", "method": {"slab": "The slab was cut from the crystal at rev-vdW-DF2's lattice (a = 2.808, c = 4.064 Å), and is 8.4 Å thick, with its lowest 57% of atoms held and Al outermost. Its indices are those of the usual four-atom cell, whose a is √2 times that one. In rev-vdW-DF2 it had the lowest surface energy, by only 1 to 3%, of 8 endings of 5 low-index faces that aren't polar, each in its smallest cell, at chemical potentials midway between those of the film's equilibria with its two neighbouring solids.", "dft": "Plane-wave PAW DFT in our DFT code. Each adsorbed fragment and each step was calculated alone on a slab about 11 to 14 Å wide. Learned potentials proposed poses and paths, and rev-vdW-DF2 gave the structures and the adsorbates' harmonic vibrations. r²SCAN+rVV10, optB88-vdW and RPBE are single points on those. optB88-vdW is close kin to rev-vdW-DF2, so their agreement shows little. RPBE has no dispersion, and can leave a molecule unbound on those structures, which acts as a false barrier to its landing, so its kinetics means little for bulky precursors. r²SCAN+rVV10 would make this slab a magnet, so for states with a moment it ran without spin, and rev-vdW-DF2's change with spin was added. ", "network": "The steps were listed by rule: the loss of each ligand, the scissions of small fragments, chosen transfers of H and of ligands, and the ways to volatile products. A step outside that list may be faster. A metal complex or silane that any of our cycles doses is taken only in the pose in which it lands, even where a step makes it on the face. Some have a form that is lower by 0.2 to about 2 eV, so such a step can be far too slow. A larger ligand breaks down only by the one or two routes that a rough search with the learned potential PET-MAD found easiest, and takes H in one order. That choice matters: for one Ru precursor, adding other cycles' carbon fragments cut the growth 7 to 600 times, and the precursor's own deposition thousands of times. The co-reactant by itself runs on all this cycle's steps, which depend on the precursor's ligands, so its own deposit, and whether growth counts as self-limited, can differ greatly between cycles on one face.", "rates": "Harmonic transition-state theory, on the adsorbates' own modes less a saddle's lowest, with those under 50 cm⁻¹ raised to that, and ideal gases with their full entropy. There's no tunnelling, and equivalent paths count once. Diffusion and a molecule's landing in its adsorbed state are assumed to have no barrier. An atom joins or leaves a solid, with no barrier, as a bare adatom. On a flat face a lone one usually lies well above the solid, so the last ligand may leave more easily at a real step or island. A metal atom can also do so with one of the face's O, as at a kink, and in a further run with one halogen. Either can give etching, which may or may not be real. Where DFT's layers of a compound film's own elements, or of Al or Zn, gather into islands, atoms also pass straight between those and the solids, which can speed etching as well as growth, though a step's values are a lone adatom's. Other atoms first have to leave theirs.", "simulation": "Our own mean-field rate equations, with 15 sites a nm² and nothing fitted to measurements, ran from the clean face for up to 100 cycles. Residues can go on building up for thousands, so even a growth that isn't marked as still changing may later fall, or stop. By-products never return, one with a metal, Si or B but no C or H leaves no faster than its vapour pressure in that functional allows (where it isn't also a reactant, and the calculated solids and 100 Pa of O2 can make it up; RPBE's is often many powers of ten above the others', and can give false etching), and the face keeps its structure. In a cycle, residues stay on top and block the face, and a solid that their chemical potentials favour is only noted. The precursor was also run by itself, on the steps that all its cycles on this face share, and once more with its metal's carbides, nitrides, oxides and phosphides free to grow and one atomic layer of the film within reach. Any carbon of its own can also become graphite, with no barrier, in a third such run, and in no other. In those three its own O, and its N except on a nitride, are crowded as its other fragments are. No other solid has a surface of its own, so the model can miss the growth of an oxide that ends a real window. The cycles ended sooner only where they repeated exactly, or were very slow to integrate. Any others are marked as still changing if their deposit varied by over 5% plus 0.005 atoms a nm² in the last 30, unless they swing. A swing's mean can depend on the time steps. The metal and each calculated compound of the film's two elements can grow, with no barrier to nucleation or to mixing, though a bare metal atom reaches a compound only through its pure solid, and one atomic layer of the earlier film can react in each cycle, or in the whole of a reactant's run by itself. Many windows rest on that depth. Bare foreign adatoms that are under 1e-20 a site name no solid, unless the face also holds islands of them, or bare carbon chains.", "crowding": "A fragment's binding weakens as in DFT's layers of it, or of one with the same two or more atoms other than H, and steeply beyond the densest, which a small cell can make too sharp for a large ligand. Any other, and NH3, is raised by the layer's spreading pressure times its van der Waals footprint, and if it's volatile by at most its binding. Any attraction in DFT's layers is left out, unless single atoms gather into islands. A gas with a calculated vapour pressure counts as volatile above 1e-4 Pa, a sharp switch that can itself start or stop the growth. Only this cycle's own layers lend their curves, so another cycle on this face may crowd the same fragment differently. A molecule that may lie on top of the layer takes almost no room, so one that evaporates slowly can pile up past a layer. A metal complex's saddle is raised as its reactants are, and any other by the mean of its two sides. There are no hydrogen bonds between unlike species, so NH3 and H2O are hindered too much. In 5678 of our rev-vdW-DF2 calculations of a fragment or a saddle in a layer of another, made after this rule was chosen, the mean rise was 0.52 eV, and 0.80 eV by this rule, whose mean error was 0.50 eV (77% of the rises' mean size). 40% of those layers were of O, CO, Cl or F, and 75% on pure metals. A full layer can jam, since a step's products need their whole size in it, which can give a false lack of growth. Growth can be very sensitive to those sizes: making one residue 7% smaller cut one cycle's a hundredfold, and giving fragments that differ only in H their own sizes, in place of one, moved some onsets by over 200 K, in several functionals alike. The model also assumes that H crowds only H, that bare metal atoms crowd only each other, that a co-reactant's own O, N, halogen, Si, B, Al or Zn species crowd only each other (but for O beside a halide or oxide precursor), and that all the rest crowd each other. In DFT's layers those groups do crowd each other. The assumption stands in for a real layer's defects and for reactions on top of it, so the groups' amounts can add up to more than a real face holds. One further run has a single group. Where a layer was calculated in two cells, and its lone fragment binds more strongly in the wider one than in the narrower, that gain is left out, as is any smaller repulsion."}, "checks_against_measurements": ["This model missed our pass mark against published processes (70% of each outcome right, and temperatures within 50 K, better than guessing their median and 75% in order). So did an earlier version, whose cases guided its changes. It ran at its own doses, on flat faces, and is fitted to no case, but wasn't built blind to any. Growth counted, self-limited or not, at any temperature that the paper tried, unless one foreign solid stayed favoured. The figures are rev-vdW-DF2's. Its new cases are too few for a pass. Of 6 processes that grew the metal, it grew it in 3, but all of those are just old cases with one more dose. In 6 that grew an oxide or a nitride, it grew no metal, but nothing else either. For 7 precursors, its temperatures of decomposition were a mean 219 K from the published ones (42% of the absolute temperature; +162 K with its sign), or 120 K (23%; +40 K) if their carbon can become graphite, against 85 K for guessing their median. Many of the published ones are only upper bounds, and one is disputed. On the old cases, which are no test of the changes, it grew the metal in 19 of the 24 that did (RPBE in 4, and rev-vdW-DF2 in 2 if every adsorbate crowds every other), and wrongly in 3 of the 11 that didn't. It was off by 78 K (16%; +58 K) in 18 lowest reported temperatures of growth, against 47 K for guessing, and by 267 K (50%; +255 K) in 8 of decomposition, or 126 K (24%; +37 K) with graphite, against 86 K. Temperatures outside 50 to 650 °C count as those ends, and without graphite 9 of the 15 precursors didn't decompose below 650 °C. Most of the processes that grew the metal burn the ligands of Ru, Rh or Ir, and none confirms the model's growth from a chloride, or of a silicide or an aluminide.", "Against the tabulated enthalpies of 26 whole reactions of 12 precursors (halides, carbonyls and RuO₄), for each molecule of precursor, the mean absolute error was 1.57 eV (47% of the mean size) in rev-vdW-DF2, 1.59 (47%) in r²SCAN+rVV10, 1.94 (57%) in optB88-vdW and 1.76 (52%) in RPBE. Every one was too far uphill in every method, so the methods' spread doesn't show this error. VASP repeated three of them in all but RPBE, and was a further 0.05 to 0.36 eV uphill (2% to 13% of the error). In rev-vdW-DF2, 93 differences between them of over 0.3 eV (5.1 on average) were 15% off, and 95% had the right sign. So rev-vdW-DF2 missed our pass mark (0.5 eV and 15%). For 3 that burn two precursors' ligands, the mean absolute error was 5.53 eV (8.9% of the mean size) in rev-vdW-DF2, 4.46 (7.1%) in r²SCAN+rVV10, 5.67 (9.1%) in optB88-vdW and 4.88 (7.8%) in RPBE. So rev-vdW-DF2 missed our pass mark (the same).", "Against 15 barriers of small molecules on Ru, Rh, Ir and NiAl, derived from measurements (three are those of functionals that match molecular beams, one of them RPBE), the mean absolute error was 0.41 eV (46% of the mean size) in rev-vdW-DF2, 0.50 (55%) in r²SCAN+rVV10, 0.35 (39%) in optB88-vdW and 0.16 (18%) in RPBE. On average rev-vdW-DF2 put the 7 from the gas 0.56 eV (77%) too low, the 5 splittings on the surface 0.29 eV (31%) too low and the 3 recombinations 0.28 eV (22%) too high. In rev-vdW-DF2, 29 differences between them of over 0.2 eV (0.87 on average) were 58% off, and 86% had the right sign. So rev-vdW-DF2 missed our pass mark (0.2 eV and 25%, with differences under 50% off and 85% right in sign). RPBE met it. Trends between faces are barely tested. No measured case had a halogen, a precursor or a large ligand, or was on Mo or a silicide.", "Against 9 binding energies of H, O and small molecules on Ru, Rh and Ir, derived from measurements, the mean absolute error was 0.33 eV (29% of the mean size) in rev-vdW-DF2, 0.49 (43%) in r²SCAN+rVV10, 0.33 (29%) in optB88-vdW and 0.29 (25%) in RPBE. In rev-vdW-DF2, all of them were too strong. RPBE's error is mostly that of NH₃ and two alkanes, which it binds too weakly or not at all. In rev-vdW-DF2, 7 differences between them of over 0.2 eV (0.61 on average) were 25% off, and 100% had the right sign. So rev-vdW-DF2 missed our pass mark (0.2 eV and 25%, with differences under 50% off and 85% right in sign). Trends between faces are barely tested. No measured case had a halogen, a precursor or a large ligand, or was on Mo or a compound."], "this_network": {"fragments": 100, "steps": {"with a saddle": 138, "with no saddle on their lowest proposed path": 5, "with an estimated top": 3}, "layers": 17}, "how_steps_are_given": "Each functional's list is the reaction energy and the barrier (electronic, in eV), and log10 of the rate constant per second at 200, 300 and 400 °C. All are for the bare face, and count from reactants that lie apart, so crowding changes them. A rate is the constant times each reactant's coverage, and a landing's is for one site at its dose's pressure. The bonds and the prefactor are rev-vdW-DF2's, and the prefactor goes with the electronic barrier at 300 °C. The lists of fastest steps rank only scissions, chosen transfers and desorption, and not additions or most other reverse steps, which may be faster.", "cycle": {"simulation": "rev-vdW-DF2's at 400 °C", "outcome": "no growth of TiAl, with solid TiC favoured", "route": "A closed route for one unit of film, which doesn't run at any useful rate. It's pieced together from the commonest steps in any of that simulation's cycles, with a preference for taking up a co-reactant and for ordinary by-products.", "net": {"reaction": "Al(CH3CH(CH2)CH3)3(g) + Ti(N(CH3)2)3Cp(g) → TiAl(s) + 3 CH3C(CH2)CH3(g) + 8/3 CH3CCH(g) + 3 HCN(g) + 37/6 H2(g)", "electronic energy, and free energy at 200, 300 and 400 °C with each gas at 1 bar, in eV": {"rev-vdW-DF2": [14.41, 3.5, 1.61, -0.29], "r²SCAN+rVV10": [15.67, 4.76, 2.87, 0.97], "optB88-vdW": [14.35, 3.44, 1.55, -0.34], "RPBE": [11.6, 0.69, -1.2, -3.1]}, "agreement": "The functionals disagree on the sign at 300 °C, where they differ by up to 4.07 eV, or 225% of its mean size.", "by_other_methods": {"about": "Enthalpy at 298 K, partly from measurement. The gases and the solid's free atoms are in each method, in Gaussians, with rev-vdW-DF2's vibrations. The atoms condense by their elements' measured enthalpies of sublimation (CRC Handbook, 2000), and a compound forms from its elements in rev-vdW-DF2. It has no spin–orbit coupling, whose lowering of a heavy atom would put deposition further downhill. No rate or simulation uses it. Against the tabulated enthalpies of 12 reductions of gaseous halides and oxides by H₂, the mean absolute error was 0.46 eV (20% of the mean size) in ωB97M-V, 0.55 (23%) in ωB97M(2) and 0.35 (15%) in CCSD(T). So ωB97M-V missed our pass mark (0.5 eV and 15%). On the 26 reactions by which the slabs' methods were checked, the mean absolute error was 0.72 eV (21% of the mean size) in ωB97M-V, 0.85 (25%) in ωB97M(2) and 0.32 (9.4%) in CCSD(T). On the 3 that burn ligands, the mean absolute error was 1.68 eV (2.7% of the mean size) in ωB97M-V, 1.68 (2.7%) in ωB97M(2) and 0.32 (2.1%) in CCSD(T) (on the 1 that gave a value). No scored case had Rh or Ir.", "enthalpy_at_25_°C_eV": {"CCSD(T)": 12.0, "ωB97M-V": 11.91, "ωB97M(2)": 12.14}}}, "doses": [{"dose": "Ti(N(CH3)2)3Cp", "sum": "TiAl2(s) + Ti(N(CH3)2)3Cp(g) + 22/3 C* → 2 TiAl(s) + 23/6 CCHCHC* + 3 HCN(g) + 37/6 H2(g)", "steps": [{"step": "Ti(N(CH3)2)3Cp(g) → Ti(N(CH3)2)3(Cp)*", "rev-vdW-DF2": [-1.05, 0.0, 3.7, 3.7, 3.6], "r²SCAN+rVV10": [-1.14, 0.0, 3.7, 3.7, 3.6], "optB88-vdW": [-1.19, 0.0, 3.7, 3.7, 3.6], "RPBE": [0.54, 0.54, -10.3, -9.0, -8.1]}, {"step": "Ti(N(CH3)2)3(Cp)* → Ti(N(CH3)2)3* + (Cp)*", "note": "Its lowest proposed path only rose, with no saddle, so the barrier is a lower bound for that path.", "rev-vdW-DF2": [-0.98, 0.65, 5.7, 6.9, 7.7], "r²SCAN+rVV10": [-1.02, 0.67, 5.4, 6.7, 7.5], "optB88-vdW": [-0.92, 0.64, 5.9, 7.0, 7.8], "RPBE": [-0.76, 0.9, 3.0, 4.6, 5.8], "log10_prefactor": 12.6}, {"step": "Ti(N(CH3)2)3* → Ti(N(CH3)2)2* + N(CH3)2*", "rev-vdW-DF2": [0.0, 1.02, 2.4, 4.2, 5.5], "r²SCAN+rVV10": [0.09, 1.14, 1.1, 3.1, 4.6], "optB88-vdW": [0.04, 1.03, 2.3, 4.1, 5.4], "RPBE": [-0.04, 1.06, 2.0, 3.9, 5.2], "bonds_at_the_saddle": "Ti–N 3.17 Å", "log10_prefactor": 13.1}, {"step": "Ti(N(CH3)2)2* → Ti(CH3NCH2)(N(CH3)2)* + H*", "rev-vdW-DF2": [-0.28, 0.52, 8.4, 9.1, 9.7], "r²SCAN+rVV10": [-0.32, 0.56, 7.9, 8.8, 9.4], "optB88-vdW": [-0.26, 0.55, 8.1, 8.9, 9.5], "RPBE": [-0.14, 0.59, 7.6, 8.5, 9.2], "bonds_at_the_saddle": "C–H 1.59 Å", "log10_prefactor": 13.7}, {"step": "Ti(CH3NCH2)(N(CH3)2)* → Ti(N(CH3)2)* + CH3NCH2*", "rev-vdW-DF2": [1.08, 1.75, -5.6, -2.3, -0.1], "r²SCAN+rVV10": [1.22, 1.97, -7.9, -4.3, -1.7], "optB88-vdW": [1.15, 1.69, -4.9, -1.8, 0.4], "RPBE": [1.35, 1.77, -5.8, -2.5, -0.2], "bonds_at_the_saddle": "Ti–N 3.69 Å", "log10_prefactor": 13.1}, {"step": "(Cp)* → cyclo[CCHCHCHCH]* + H*", "rev-vdW-DF2": [-0.07, 1.04, 3.3, 4.9, 6.0], "r²SCAN+rVV10": [-0.07, 1.05, 3.2, 4.9, 6.0], "optB88-vdW": [0.01, 1.12, 2.5, 4.2, 5.5], "RPBE": [0.5, 1.25, 1.1, 3.1, 4.5], "bonds_at_the_saddle": "C–H 1.56 Å", "log10_prefactor": 14.1}, {"step": "cyclo[CCHCHCHCH]* → cyclo[CCCHCHCH]* + H*", "rev-vdW-DF2": [-1.07, 0.11, 13.0, 13.1, 13.1], "r²SCAN+rVV10": [-1.14, 0.1, 13.0, 13.1, 13.1], "optB88-vdW": [-1.06, 0.13, 12.8, 12.9, 13.0], "RPBE": [-0.97, 0.13, 12.8, 12.9, 13.0], "bonds_at_the_saddle": "C–H 1.51 Å", "log10_prefactor": 14.0}, {"step": "cyclo[CCCHCHCH]* → CCHCHCHC*", "rev-vdW-DF2": [-0.48, 0.24, 10.8, 11.2, 11.5], "r²SCAN+rVV10": [-0.58, 0.23, 10.9, 11.3, 11.5], "optB88-vdW": [-0.52, 0.22, 11.0, 11.3, 11.6], "RPBE": [-0.4, 0.28, 10.4, 10.8, 11.2], "bonds_at_the_saddle": "C–C 2.02 Å", "log10_prefactor": 13.3}, {"step": "CCHCHCHC* → CHCHCHC* + C*", "rev-vdW-DF2": [0.16, 1.65, -4.8, -1.8, 0.3], "r²SCAN+rVV10": [0.09, 1.72, -5.5, -2.4, -0.2], "optB88-vdW": [0.15, 1.56, -3.8, -1.0, 1.0], "RPBE": [0.35, 1.61, -4.4, -1.4, 0.6], "bonds_at_the_saddle": "C–C 2.37 Å", "log10_prefactor": 12.7}, {"step": "Ti(N(CH3)2)* → Ti(CH3NCH2)* + H*", "rev-vdW-DF2": [-0.36, 0.54, 8.2, 9.0, 9.5], "r²SCAN+rVV10": [-0.4, 0.56, 7.9, 8.8, 9.4], "optB88-vdW": [-0.33, 0.58, 7.7, 8.6, 9.2], "RPBE": [-0.16, 0.64, 7.1, 8.1, 8.8], "bonds_at_the_saddle": "C–H 1.61 Å", "log10_prefactor": 13.7}, {"step": "Ti(CH3NCH2)* → Ti* + CH3NCH2*", "rev-vdW-DF2": [1.03, 1.69, -5.1, -2.0, 0.2], "r²SCAN+rVV10": [1.15, 1.94, -7.7, -4.1, -1.6], "optB88-vdW": [1.06, 1.69, -5.0, -1.9, 0.3], "RPBE": [1.29, 1.87, -7.0, -3.5, -1.1], "bonds_at_the_saddle": "Ti–N 2.95 Å", "log10_prefactor": 12.9}, {"step": "CHCHCHC* → CCHCHC* + H*", "rev-vdW-DF2": [-0.34, 0.61, 8.1, 9.0, 9.7], "r²SCAN+rVV10": [-0.37, 0.65, 7.7, 8.7, 9.4], "optB88-vdW": [-0.35, 0.65, 7.7, 8.7, 9.4], "RPBE": [-0.25, 0.67, 7.5, 8.6, 9.3], "bonds_at_the_saddle": "C–H 1.65 Å", "log10_prefactor": 14.4}, {"step": "N(CH3)2* → CH3NCH2* + H*", "rev-vdW-DF2": [0.08, 1.21, 1.8, 3.8, 5.2], "r²SCAN+rVV10": [0.04, 1.27, 1.1, 3.2, 4.7], "optB88-vdW": [0.16, 1.28, 1.1, 3.2, 4.6], "RPBE": [0.51, 1.42, -0.4, 1.9, 3.6], "bonds_at_the_saddle": "C–H 1.54 Å", "log10_prefactor": 14.4}, {"step": "CH3NCH2* → CH3NCH* + H*", "times": "3", "rev-vdW-DF2": [-0.46, 0.38, 10.7, 11.2, 11.5], "r²SCAN+rVV10": [-0.45, 0.41, 10.3, 10.8, 11.2], "optB88-vdW": [-0.46, 0.39, 10.6, 11.1, 11.4], "RPBE": [-0.34, 0.42, 10.2, 10.7, 11.2], "bonds_at_the_saddle": "C–H 1.67 Å", "log10_prefactor": 14.5}, {"step": "CH3NCH* → CH3NC* + H*", "times": "3", "rev-vdW-DF2": [-0.4, 0.25, 11.7, 12.0, 12.2], "r²SCAN+rVV10": [-0.46, 0.25, 11.7, 12.0, 12.2], "optB88-vdW": [-0.41, 0.26, 11.5, 11.9, 12.1], "RPBE": [-0.39, 0.25, 11.7, 12.0, 12.2], "bonds_at_the_saddle": "C–H 1.59 Å", "log10_prefactor": 14.2}, {"step": "CH3NC* → CH3N* + C*", "times": "3", "rev-vdW-DF2": [-0.69, 0.81, 4.7, 6.2, 7.2], "r²SCAN+rVV10": [-0.83, 0.82, 4.6, 6.1, 7.1], "optB88-vdW": [-0.76, 0.74, 5.5, 6.8, 7.7], "RPBE": [-0.5, 0.9, 3.8, 5.4, 6.5], "bonds_at_the_saddle": "C–N 1.98 Å", "log10_prefactor": 13.3}, {"step": "CH3N* → CH2N* + H*", "times": "3", "rev-vdW-DF2": [-0.18, 0.97, 2.7, 4.3, 5.5], "r²SCAN+rVV10": [-0.17, 1.04, 2.0, 3.7, 4.9], "optB88-vdW": [-0.2, 0.97, 2.7, 4.3, 5.5], "RPBE": [-0.07, 1.03, 2.1, 3.8, 5.0], "bonds_at_the_saddle": "C–H 1.57 Å", "log10_prefactor": 12.8}, {"step": "CH2N* → HCN* + H*", "times": "3", "rev-vdW-DF2": [-0.19, 0.61, 7.8, 8.7, 9.3], "r²SCAN+rVV10": [-0.18, 0.65, 7.3, 8.3, 9.0], "optB88-vdW": [-0.16, 0.66, 7.2, 8.2, 9.0], "RPBE": [-0.01, 0.76, 6.1, 7.3, 8.2], "bonds_at_the_saddle": "C–H 1.53 Å", "log10_prefactor": 14.0}, {"step": "TiAl2(s) → TiAl(s) + Al*", "reaction_energy_eV": {"rev-vdW-DF2": 0.72, "r²SCAN+rVV10": 0.83, "optB88-vdW": 0.69, "RPBE": 0.77}}, {"step": "HCN* → HCN(g)", "times": "3", "rev-vdW-DF2": [2.53, 2.53, -9.5, -4.9, -1.6], "r²SCAN+rVV10": [2.63, 2.63, -10.5, -5.7, -2.4], "optB88-vdW": [2.53, 2.53, -9.4, -4.8, -1.6], "RPBE": [1.65, 1.65, -0.1, 2.9, 5.0], "log10_prefactor": 17.4}, {"step": "C* + H* → CH*", "times": "17/3", "rev-vdW-DF2": [0.02, 1.19, 1.3, 3.4, 4.9], "r²SCAN+rVV10": [0.05, 1.28, 0.3, 2.6, 4.2], "optB88-vdW": [0.04, 1.23, 0.8, 3.0, 4.6], "RPBE": [-0.1, 1.15, 1.6, 3.7, 5.2], "bonds_at_the_saddle": "C–H 1.67 Å", "log10_prefactor": 13.8}, {"step": "CH* + C* → CHC*", "times": "17/6", "rev-vdW-DF2": [0.14, 1.03, 2.0, 3.9, 5.2], "r²SCAN+rVV10": [0.23, 1.22, 0.0, 2.3, 3.9], "optB88-vdW": [0.2, 1.05, 1.8, 3.7, 5.1], "RPBE": [0.04, 1.0, 2.4, 4.2, 5.5], "bonds_at_the_saddle": "C–C 2.08 Å", "log10_prefactor": 13.0}, {"step": "CHC* + CH* → CHCHC*", "times": "17/6", "rev-vdW-DF2": [0.46, 0.92, 2.9, 4.6, 5.8], "r²SCAN+rVV10": [0.55, 1.01, 1.9, 3.8, 5.1], "optB88-vdW": [0.51, 0.96, 2.4, 4.2, 5.5], "RPBE": [0.42, 0.95, 2.5, 4.3, 5.6], "bonds_at_the_saddle": "C–C 2.00 Å", "log10_prefactor": 12.7}, {"step": "CHCHC* + C* → CCHCHC*", "times": "17/6", "rev-vdW-DF2": [-0.48, 1.03, 1.7, 3.7, 5.1], "r²SCAN+rVV10": [-0.39, 1.15, 0.4, 2.6, 4.2], "optB88-vdW": [-0.46, 1.0, 2.1, 4.0, 5.3], "RPBE": [-0.65, 0.87, 3.5, 5.1, 6.3], "bonds_at_the_saddle": "C–C 2.21 Å", "log10_prefactor": 12.8}, {"step": "2 H* → H2*", "times": "37/6", "rev-vdW-DF2": [1.09, 1.64, -3.6, -0.4, 1.8], "r²SCAN+rVV10": [1.23, 1.78, -5.1, -1.7, 0.7], "optB88-vdW": [1.04, 1.61, -3.3, -0.1, 2.0], "RPBE": [0.81, 1.47, -1.8, 1.0, 3.1], "bonds_at_the_saddle": "H–H 0.78 Å", "log10_prefactor": 14.0}, {"step": "H2* → H2(g)", "times": "37/6", "rev-vdW-DF2": [0.05, 0.05, 11.7, 11.6, 11.5], "r²SCAN+rVV10": [0.04, 0.04, 11.8, 11.7, 11.6], "optB88-vdW": [0.06, 0.06, 11.6, 11.5, 11.5], "RPBE": [0.0, 0.0, 12.2, 12.0, 11.9], "log10_prefactor": 12.0}, {"step": "Ti* → Ti(s)", "reaction_energy_eV": {"rev-vdW-DF2": -0.58, "r²SCAN+rVV10": -0.61, "optB88-vdW": -0.57, "RPBE": -0.46}}, {"step": "3 Ti(s) + Al* → Ti3Al(s)", "times": "1/3", "reaction_energy_eV": {"rev-vdW-DF2": -1.37, "r²SCAN+rVV10": -1.55, "optB88-vdW": -1.34, "RPBE": -1.4}}, {"step": "1/2 Ti3Al(s) + Al* → 3/2 TiAl(s)", "times": "2/3", "reaction_energy_eV": {"rev-vdW-DF2": -0.91, "r²SCAN+rVV10": -1.05, "optB88-vdW": -0.88, "RPBE": -0.95}}]}, {"dose": "Al(CH3CH(CH2)CH3)3", "sum": "TiAl(s) + Al(CH3CH(CH2)CH3)3(g) + 23/6 CCHCHC* → TiAl2(s) + 3 CH3C(CH2)CH3(g) + 8/3 CH3CCH(g) + 22/3 C*", "steps": [{"step": "Al(CH3CH(CH2)CH3)3(g) → Al(CH3CH(CH2)CH3)3*", "rev-vdW-DF2": [-1.12, 0.0, 4.8, 4.7, 4.7], "r²SCAN+rVV10": [-1.29, 0.0, 4.8, 4.7, 4.7], "optB88-vdW": [-1.18, 0.0, 4.8, 4.7, 4.7], "RPBE": [0.53, 0.53, -8.2, -7.0, -6.1]}, {"step": "Al(CH3CH(CH2)CH3)3* → Al(CH3CH(CH2)CH3)2* + CH3CH(CH2)CH3*", "rev-vdW-DF2": [-0.36, 0.03, 12.8, 12.9, 12.9], "r²SCAN+rVV10": [-0.27, 0.12, 11.9, 12.1, 12.2], "optB88-vdW": [-0.35, 0.02, 13.0, 13.0, 13.0], "RPBE": [-0.57, 0.07, 12.5, 12.6, 12.6], "bonds_at_the_saddle": "Al–C 2.56 Å", "log10_prefactor": 13.1}, {"step": "Al(CH3CH(CH2)CH3)2* → Al(CH3CH(CH2)CH3)* + CH3CH(CH2)CH3*", "note": "Its lowest proposed path had no saddle. Any further barrier is the height of a pose on that path over the lowest one.", "rev-vdW-DF2": [-0.1, 0.0, 12.6, 12.5, 12.5], "r²SCAN+rVV10": [-0.05, 0.02, 12.2, 12.3, 12.3], "optB88-vdW": [-0.12, 0.0, 12.6, 12.6, 12.6], "RPBE": [-0.38, 0.0, 13.0, 13.0, 12.9], "log10_prefactor": 12.5}, {"step": "Al(CH3CH(CH2)CH3)* → Al* + CH3CH(CH2)CH3*", "rev-vdW-DF2": [1.09, 1.23, -0.1, 2.2, 3.8], "r²SCAN+rVV10": [1.28, 1.4, -1.9, 0.7, 2.5], "optB88-vdW": [1.06, 1.24, -0.2, 2.1, 3.7], "RPBE": [1.12, 1.33, -1.2, 1.3, 3.0], "bonds_at_the_saddle": "Al–C 2.68 Å", "log10_prefactor": 13.0}, {"step": "CH3CH(CH2)CH3* → CH3C(CH2)CH3* + H*", "times": "3", "rev-vdW-DF2": [-0.16, 0.88, 4.7, 6.1, 7.1], "r²SCAN+rVV10": [-0.21, 0.9, 4.6, 6.0, 7.0], "optB88-vdW": [-0.12, 0.94, 4.1, 5.6, 6.7], "RPBE": [0.01, 1.19, 1.5, 3.4, 4.8], "bonds_at_the_saddle": "C–H 1.60 Å", "log10_prefactor": 13.9}, {"step": "CH3C(CH2)CH3* → CH3C(CH2)CH3(g)", "times": "3", "rev-vdW-DF2": [0.52, 0.52, 10.9, 11.6, 12.2], "r²SCAN+rVV10": [0.56, 0.56, 10.4, 11.3, 11.9], "optB88-vdW": [0.58, 0.58, 10.3, 11.2, 11.8], "RPBE": [-0.09, 0.0, 13.0, 13.1, 13.1], "log10_prefactor": 16.2}, {"step": "CCHCHC* → CHCHC* + C*", "times": "23/6", "rev-vdW-DF2": [0.48, 1.51, -3.0, -0.3, 1.7], "r²SCAN+rVV10": [0.39, 1.54, -3.3, -0.5, 1.5], "optB88-vdW": [0.46, 1.46, -2.4, 0.2, 2.1], "RPBE": [0.65, 1.52, -3.1, -0.3, 1.6], "bonds_at_the_saddle": "C–C 2.21 Å", "log10_prefactor": 13.0}, {"step": "CHCHC* → CHC* + CH*", "times": "23/6", "rev-vdW-DF2": [-0.46, 0.46, 8.5, 9.3, 9.9], "r²SCAN+rVV10": [-0.55, 0.45, 8.5, 9.3, 9.9], "optB88-vdW": [-0.51, 0.45, 8.6, 9.4, 9.9], "RPBE": [-0.42, 0.53, 7.8, 8.7, 9.4], "bonds_at_the_saddle": "C–C 2.00 Å", "log10_prefactor": 13.3}, {"step": "CHC* → CH* + C*", "times": "7/6", "rev-vdW-DF2": [-0.14, 0.9, 4.2, 5.8, 6.9], "r²SCAN+rVV10": [-0.23, 0.98, 3.3, 5.0, 6.3], "optB88-vdW": [-0.2, 0.86, 4.6, 6.1, 7.2], "RPBE": [-0.04, 0.95, 3.6, 5.3, 6.5], "bonds_at_the_saddle": "C–C 2.08 Å", "log10_prefactor": 13.7}, {"step": "CH* → C* + H*", "times": "5", "rev-vdW-DF2": [-0.02, 1.17, 1.8, 3.8, 5.1], "r²SCAN+rVV10": [-0.05, 1.23, 1.2, 3.2, 4.7], "optB88-vdW": [-0.04, 1.19, 1.6, 3.6, 5.0], "RPBE": [0.1, 1.26, 0.8, 3.0, 4.5], "bonds_at_the_saddle": "C–H 1.67 Å", "log10_prefactor": 14.0}, {"step": "CHC* + H* → CH2C*", "times": "8/3", "rev-vdW-DF2": [0.52, 1.07, 1.6, 3.6, 5.0], "r²SCAN+rVV10": [0.59, 1.12, 1.1, 3.2, 4.7], "optB88-vdW": [0.48, 1.12, 1.0, 3.2, 4.6], "RPBE": [0.3, 1.01, 2.2, 4.1, 5.4], "bonds_at_the_saddle": "C–H 1.27 Å", "log10_prefactor": 13.0}, {"step": "CH2C* + H* → CH3C*", "times": "8/3", "rev-vdW-DF2": [0.0, 0.85, 3.7, 5.3, 6.4], "r²SCAN+rVV10": [-0.02, 0.89, 3.3, 5.0, 6.1], "optB88-vdW": [0.0, 0.93, 2.9, 4.6, 5.8], "RPBE": [-0.12, 0.89, 3.3, 5.0, 6.1], "bonds_at_the_saddle": "C–H 1.51 Å", "log10_prefactor": 12.8}, {"step": "CH3C* + C* → CH3CC*", "times": "8/3", "rev-vdW-DF2": [-0.1, 1.1, 0.7, 2.7, 4.2], "r²SCAN+rVV10": [-0.01, 1.27, -1.2, 1.2, 2.8], "optB88-vdW": [-0.05, 1.11, 0.5, 2.6, 4.0], "RPBE": [-0.2, 1.09, 0.8, 2.8, 4.2], "bonds_at_the_saddle": "C–C 2.10 Å", "log10_prefactor": 12.4}, {"step": "CH3CC* + H* → CH3CCH*", "times": "8/3", "rev-vdW-DF2": [0.33, 0.84, 4.6, 6.1, 7.2], "r²SCAN+rVV10": [0.36, 0.92, 3.7, 5.4, 6.6], "optB88-vdW": [0.33, 0.87, 4.2, 5.8, 7.0], "RPBE": [0.24, 0.79, 5.0, 6.5, 7.5], "bonds_at_the_saddle": "C–H 1.58 Å", "log10_prefactor": 13.5}, {"step": "CH3CCH* → CH3CCH(g)", "times": "8/3", "rev-vdW-DF2": [2.48, 2.48, -8.5, -4.0, -0.8], "r²SCAN+rVV10": [2.64, 2.64, -10.1, -5.3, -2.0], "optB88-vdW": [2.43, 2.43, -7.9, -3.5, -0.4], "RPBE": [1.51, 1.51, 1.9, 4.6, 6.5], "log10_prefactor": 17.9}, {"step": "TiAl(s) + Al* → TiAl2(s)", "reaction_energy_eV": {"rev-vdW-DF2": -0.72, "r²SCAN+rVV10": -0.83, "optB88-vdW": -0.69, "RPBE": -0.77}}]}]}, "competing_reactions": {"fastest_steps_of_each_reactant_and_ligand": {"Ti(N(CH3)2)3(Cp)*": [{"step": "Ti(N(CH3)2)3(Cp)* → Ti(N(CH3)2)3Cp(g)", "rev-vdW-DF2": [1.05, 1.05, 10.1, 11.8, 13.0], "r²SCAN+rVV10": [1.14, 1.14, 9.1, 11.0, 12.3], "optB88-vdW": [1.19, 1.19, 8.6, 10.6, 12.0], "RPBE": [-0.54, 0.0, 13.0, 13.1, 13.1], "log10_prefactor": 21.0}, {"step": "Ti(N(CH3)2)3(Cp)* → Ti(N(CH3)2)3* + (Cp)*", "values": "as above"}, {"step": "Ti(N(CH3)2)3(Cp)* → Ti(N(CH3)2)2(Cp)* + N(CH3)2*", "rev-vdW-DF2": [-1.6, 0.69, 3.8, 5.1, 6.0], "r²SCAN+rVV10": [-1.65, 0.74, 3.3, 4.7, 5.7], "optB88-vdW": [-1.52, 0.68, 3.9, 5.2, 6.1], "RPBE": [-1.05, 0.9, 1.5, 3.2, 4.4], "bonds_at_the_saddle": "Ti–N 2.91 Å", "log10_prefactor": 11.2}], "Al(CH3CH(CH2)CH3)3*": [{"step": "Al(CH3CH(CH2)CH3)3* → Al(CH3CH(CH2)CH3)2* + CH3CH(CH2)CH3*", "values": "as above"}, {"step": "Al(CH3CH(CH2)CH3)3* → Al(CH3CH(CH2)CH3)3(g)", "rev-vdW-DF2": [1.12, 1.12, 8.4, 10.3, 11.6], "r²SCAN+rVV10": [1.29, 1.29, 6.6, 8.8, 10.3], "optB88-vdW": [1.18, 1.18, 7.7, 9.7, 11.1], "RPBE": [-0.53, 0.0, 13.0, 13.1, 13.1], "log10_prefactor": 20.1}], "N(CH3)2*": [{"step": "N(CH3)2* → CH3NCH2* + H*", "values": "as above"}, {"step": "N(CH3)2* → CH3N* + CH3*", "rev-vdW-DF2": [-0.42, 1.88, -5.5, -2.1, 0.2], "r²SCAN+rVV10": [-0.47, 1.97, -6.5, -3.0, -0.5], "optB88-vdW": [-0.47, 1.84, -5.1, -1.8, 0.5], "RPBE": [-0.35, 1.95, -6.3, -2.8, -0.4], "bonds_at_the_saddle": "C–N 2.12 Å", "log10_prefactor": 14.4}], "(Cp)*": [{"step": "(Cp)* → cyclo[CCHCHCHCH]* + H*", "values": "as above"}], "CH3CH(CH2)CH3*": [{"step": "CH3CH(CH2)CH3* → CH3CH(CH)CH3* + H*", "rev-vdW-DF2": [-0.51, 0.76, 5.9, 7.0, 7.8], "r²SCAN+rVV10": [-0.63, 0.72, 6.4, 7.4, 8.1], "optB88-vdW": [-0.39, 0.92, 4.3, 5.6, 6.6], "RPBE": [0.08, 1.32, 0.0, 2.1, 3.6], "bonds_at_the_saddle": "C–H 1.52 Å", "log10_prefactor": 13.7}, {"step": "CH3CH(CH2)CH3* → CH3C(CH2)CH3* + H*", "values": "as above"}]}, "the_precursor_alone": {"about": "One dose and purge of the precursor on the clean face at 400 °C, in rev-vdW-DF2's simulation.", "gases_given_off_less_taken_up_per_nm2": {"H2(g)": 1.9, "Ti(N(CH3)2)3Cp(g)": -0.17}, "left_on_each_nm2": {"C*": 1.8, "N*": 0.51, "Ti*": 0.12}, "one_of_its_routes": "1/2 TiAl(s) + Ti(N(CH3)2)3Cp(g) → 1/2 Ti3Al(s) + 23/2 H2(g) + 11 C* + 3 N*", "steps": [{"step": "Ti(N(CH3)2)3Cp(g) → Ti(N(CH3)2)3(Cp)*", "values": "as above"}, {"step": "Ti(N(CH3)2)3(Cp)* → Ti(N(CH3)2)3* + (Cp)*", "values": "as above"}, {"step": "Ti(N(CH3)2)3* → Ti(N(CH3)2)2* + N(CH3)2*", "values": "as above"}, {"step": "Ti(N(CH3)2)2* → Ti(N(CH3)2)* + N(CH3)2*", "rev-vdW-DF2": [0.72, 1.15, 0.6, 2.7, 4.1], "r²SCAN+rVV10": [0.85, 1.25, -0.5, 1.8, 3.4], "optB88-vdW": [0.72, 1.17, 0.4, 2.5, 4.0], "RPBE": [0.71, 1.18, 0.3, 2.5, 4.0], "bonds_at_the_saddle": "Ti–N 2.94 Å", "log10_prefactor": 12.8}, {"step": "(Cp)* → cyclo[CCHCHCHCH]* + H*", "values": "as above"}, {"step": "cyclo[CCHCHCHCH]* → cyclo[CCCHCHCH]* + H*", "values": "as above"}, {"step": "cyclo[CCCHCHCH]* → CCHCHCHC*", "values": "as above"}, {"step": "CCHCHCHC* → CHCHC* + CHC*", "rev-vdW-DF2": [0.46, 1.47, -2.6, 0.0, 1.8], "r²SCAN+rVV10": [0.4, 1.5, -3.0, -0.3, 1.6], "optB88-vdW": [0.5, 1.47, -2.6, 0.0, 1.8], "RPBE": [0.7, 1.52, -3.2, -0.5, 1.4], "bonds_at_the_saddle": "C–C 2.06 Å", "log10_prefactor": 12.9}, {"step": "Ti(N(CH3)2)* → Ti* + N(CH3)2*", "rev-vdW-DF2": [0.59, 1.03, 2.0, 3.8, 5.1], "r²SCAN+rVV10": [0.71, 1.15, 0.7, 2.8, 4.3], "optB88-vdW": [0.56, 1.03, 2.0, 3.9, 5.2], "RPBE": [0.62, 1.02, 2.1, 3.9, 5.2], "bonds_at_the_saddle": "Ti–N 2.98 Å", "log10_prefactor": 12.9}, {"step": "N(CH3)2* → CH3NCH2* + H*", "times": "3", "values": "as above"}, {"step": "CH3NCH2* → CH3NCH* + H*", "times": "3", "values": "as above"}, {"step": "CH3NCH* → CH3NC* + H*", "times": "3", "values": "as above"}, {"step": "CHCHC* → CHC* + CH*", "values": "as above"}, {"step": "CH3NC* → CH3N* + C*", "times": "3", "values": "as above"}, {"step": "CH3N* → CH2N* + H*", "times": "3", "values": "as above"}, {"step": "CH2N* → HCN* + H*", "times": "3", "values": "as above"}, {"step": "HCN* → CH* + N*", "times": "3", "rev-vdW-DF2": [-1.24, 0.6, 7.4, 8.4, 9.2], "r²SCAN+rVV10": [-1.45, 0.62, 7.1, 8.2, 9.0], "optB88-vdW": [-1.29, 0.57, 7.6, 8.6, 9.3], "RPBE": [-1.13, 0.61, 7.2, 8.3, 9.1], "bonds_at_the_saddle": "C–N 1.85 Å", "log10_prefactor": 13.7}, {"step": "CHC* → CH* + C*", "times": "2", "values": "as above"}, {"step": "CH* → C* + H*", "times": "6", "values": "as above"}, {"step": "2 H* → H2*", "times": "23/2", "values": "as above"}, {"step": "H2* → H2(g)", "times": "23/2", "values": "as above"}, {"step": "Ti* → Ti(s)", "values": "as above"}, {"step": "3/2 TiAl(s) → 1/2 Ti3Al(s) + Al*", "times": "1/3", "reaction_energy_eV": {"rev-vdW-DF2": 0.91, "r²SCAN+rVV10": 1.05, "optB88-vdW": 0.88, "RPBE": 0.95}}, {"step": "3 Ti(s) + Al* → Ti3Al(s)", "times": "1/3", "values": "as above"}]}, "by_thermodynamics": {"about": "Each reactant's most favourable overall reaction by itself or with the film, whatever its rate, among the calculated solids and this network's gases, by rev-vdW-DF2's free energy at 300 °C.", "Ti(N(CH3)2)3Cp": {"reaction": "55 TiAl(s) + Ti(N(CH3)2)3Cp(g) → 55/2 TiAl2(s) + 3 Ti2N(s) + 23/2 TiH2(s) + 11 TiC(s)", "electronic energy, and free energy at 200, 300 and 400 °C with each gas at 1 bar, in eV": {"rev-vdW-DF2": [-38.17, -36.64, -35.91, -35.22], "r²SCAN+rVV10": [-40.41, -38.88, -38.15, -37.46], "optB88-vdW": [-38.29, -36.76, -36.03, -35.34], "RPBE": [-28.19, -26.66, -25.93, -25.24]}, "agreement": "The functionals agree on the sign at 300 °C, where they differ by up to 12.22 eV, or 36% of its mean size."}, "Al(CH3CH(CH2)CH3)3": {"reaction": "52 TiAl(s) + Al(CH3CH(CH2)CH3)3(g) → 53/2 TiAl2(s) + 27/2 TiH2(s) + 12 TiC(s)", "electronic energy, and free energy at 200, 300 and 400 °C with each gas at 1 bar, in eV": {"rev-vdW-DF2": [-31.44, -30.11, -29.37, -28.67], "r²SCAN+rVV10": [-33.45, -32.12, -31.38, -30.69], "optB88-vdW": [-31.47, -30.13, -29.4, -28.7], "RPBE": [-21.59, -20.26, -19.53, -18.83]}, "agreement": "The functionals agree on the sign at 300 °C, where they differ by up to 11.85 eV, or 43% of its mean size."}}, "decomposition_in_the_gas": {"method": "Single points in Gaussian bases in our DFT code, on PBE0-D3(BJ) structures, for the single steps that a search with the learned potential OrbMol-v2 found likeliest. Saddles have transition-state theory's rates, and bonds that break without one a ceiling, from rejoining at every collision. The rates are for 10 Pa of the vapour in 100 Pa of N2, and are forward ones alone, so less is lost where the products rejoin. Surfaces, chains and routes of several steps aren't counted, and can be far faster. Against 5 measured rates of silanes' and aluminium alkyls' eliminations at high pressure, the rates were off by a mean factor of 18.1 in ωB97M-V, 19.8 in PBE0-D3(BJ) and 86.0 in r²SCAN-D4. As free-energy barriers, in ωB97M-V, 8 differences between them of over 0.2 eV (0.68 on average) were 29% off, and 100% had the right sign. So ωB97M-V missed our pass mark (tenfold, with differences under 50% off and 85% right in sign). No transition metal's rate was checked, nor the slowing at low pressure. These rates aren't in the simulation.", "Ti(N(CH3)2)3Cp": {"fastest_at_400_°C": "Ti(N(CH3)2)3Cp → Ti(CH3NCH2)(N(CH3)2)Cp + HN(CH3)2", "log10 of the calculated channels' forward rate per second at 200, 300 and 400 °C": {"ωB97M-V": [-1.6, 0.9, 2.6], "PBE0-D3(BJ)": [-0.1, 2.1, 3.7], "r²SCAN-D4": [-0.2, 2.0, 3.6], "ωB97M(2)": [-1.1, 1.2, 2.9], "CCSD(T)": [-1.4, 1.0, 2.8]}}, "Al(CH3CH(CH2)CH3)3": {"fastest_at_400_°C": "Al(CH3CH(CH2)CH3)3 → AlH(CH3CH(CH2)CH3)2 + CH3C(CH2)CH3", "doubts": ["Some of these results are doubtful; see the notes after them."], "log10 of the calculated channels' forward rate per second at 200, 300 and 400 °C": {"ωB97M-V": [1.4, 3.6, 5.1], "PBE0-D3(BJ)": [2.2, 4.3, 5.7], "r²SCAN-D4": [3.6, 5.4, 6.4], "ωB97M(2)": [1.1, 3.3, 4.9], "CCSD(T)": [1.1, 3.3, 4.9]}, "notes_on_the_results": {"doubts": ["This molecule is one of the check's. At 140 °C and high pressure, ωB97M-V's rate for single molecules is 280 times too fast."]}}}}, "simulated_growth": {"about": "Simulated every 25 °C. Growth is the metal's atoms a nm² in the last cycle, and counts from 0.15. It's unlimited, as in chemical vapour deposition, if it's over 30 or if a dose of the precursor by itself still deposits over a quarter as much after 200 to 1,900 s of it, on the shared steps, which lack any traps or routes that this cycle's add. That deposit may then still be changing, by tenfold or more. What one reactant deposits otherwise is named at about that share, and etching is a net loss of the metal. Such rates assume an endless supply of gas. Self-limited growth needn't be saturated, since the cycle may clear the residues that stop a reactant by itself. A window is where growth is self-limited, the metal's share of the deposit is within 9 at.% of the film's, the precursor doesn't go on depositing with its residues, and no foreign solid is named. One is named only if it's favoured at the end of every dose (in unlimited growth, of the precursor's), among the elements and the incomplete set of compounds, nearly all binary, that were calculated. The face also has to hold over one atom a nm² of each of its foreign elements, even if only in whole ligands, so a solid may be favoured within a window too. Of several, the one that gains most for each of its atoms is named, though another may be more stable. Where the cycles swing, and no solid passes that test in all of them, one that passes it in over half of them is named. All four functionals put every checked deposition from a halide, a carbonyl or RuO4 too far uphill, by about half of its enthalpy's mean size, so a lack of growth, or etching, may be false even where they agree.", "doubt": "The precursor's carbon has no sink in the model's main runs, so any that stays shuts the face, and limits the growth by assumption. A lack of deposition by the precursor alone, or a window's upper end, is therefore no sign that it's stable. In the other limit, if its carbon can also become graphite with no barrier, which may be too easy, the precursor alone still stops up to 650 °C in rev-vdW-DF2. Other residues, or fragments that don't reach bare C, can still shut the face, so that is no sign of stability either. Near or below the simulated amounts of C*, DFT's layers rebuild the face or react, so their saturation is unsure, and a real face may go on reacting.", "rev-vdW-DF2": {"outcomes": {"50 to 425 °C": "no growth of TiAl, with solid TiC favoured", "450 °C": "no growth of TiAl, with solid C favoured", "475 to 500 °C": "no growth of TiAl, with solid C favoured; the co-reactant by itself, from the clean face, goes on depositing its own metal", "525 to 650 °C": "the cycles deposit an excess of the co-reactant's metal, with solid C favoured; the co-reactant by itself, from the clean face, goes on depositing its own metal"}, "°C": [100, 150, 200, 250, 300, 350, 400], "Ti in a cycle": [0, 0, 0, 0, 0, 0, 0], "Al in a cycle": [0, 0, 0.0076, 0.0064, 0, 0, 0], "Ti from the precursor alone, with no sink for its carbon": [0, 0, 0, 0, 0, 0, 0], "Ti from the precursor alone, if its residues can form solids, and its carbon graphite, with no barrier": [0, 0, 0, 0.011, 0, 0, 0], "still_changing_in_the_last_cycle": "400 to 425 and 500 °C", "where_the_layer_swings_from_cycle_to_cycle_so_that_the_last_ones'_mean_is_given": "450 to 475 °C", "C left in broken ligands by its first dose": [5.1, 4.0, 3.5, 3.2, 2.6, 2.1, 1.9], "at_400_°C_where_the_cycles_give_no_growth": {"left_on_each_nm2": {"C*": 5.9, "Al(CH3CH(CH2)CH3)*": 3.2, "CCHCHC*": 2.4, "Al*": 0.47}, "most_limiting_step": "None was confirmed. Making HCN* → HCN(g) ten times faster both ways raises the growth a few cycles later from 4.3e-05 to 9e-05, the most of 20 tried that pile up no residue, but that gain fades. Over the last 20 of 200 more cycles the mean growth is 2.6e-07 with that haste, and 2.3e-07 without. No other step was followed so long."}}, "r²SCAN+rVV10": {"outcomes": {"50 to 475 °C": "no growth of TiAl, with solid TiC favoured", "500 °C": "no growth of TiAl, with solid C favoured", "525 to 550 °C": "no growth of TiAl, with solid C favoured; the co-reactant by itself, from the clean face, goes on depositing its own metal", "575 to 650 °C": "the cycles deposit an excess of the co-reactant's metal, with solid C favoured; the co-reactant by itself, from the clean face, goes on depositing its own metal"}, "°C": [100, 150, 200, 250, 300, 350, 400], "Ti in a cycle": [0, 0, 0, 0, 0, 0, 0], "Al in a cycle": [0, 0, 0, 0, 0, 0, 0], "Ti from the precursor alone, with no sink for its carbon": [0, 0, 0, 0, 0, 0, 0], "Ti from the precursor alone, if its residues can form solids, and its carbon graphite, with no barrier": [0, 0, 0, 0, 0, 0.0061, 0], "still_changing_in_the_last_cycle": "175 °C", "where_the_layer_swings_from_cycle_to_cycle_so_that_the_last_ones'_mean_is_given": "450 to 500 °C", "C left in broken ligands by its first dose": [4.8, 6.0, 4.0, 3.5, 2.8, 2.0, 1.7], "at_400_°C_where_the_cycles_give_no_growth": {"left_on_each_nm2": {"C*": 5.8, "Al(CH3CH(CH2)CH3)*": 3.3, "CCHCHC*": 2.5, "N*": 0.36}, "most_limiting_step": "Ti(cyclo[CCHCHCHCH])* → Ti* + cyclo[CCHCHCHCH]*, in the dose and purge of Al(CH3CH(CH2)CH3)3. Its barrier on the bare face is 2.40 eV. Made ten times faster both ways, it raises the growth a few cycles later from 2e-06 to 1.7e-05, the most of 19 tried that pile up no residue. Over the last 20 of 200 more cycles the mean growth is 7.7e-06 with that haste, and 2.2e-06 without. It makes a bare adatom, which real growth may not need."}}, "optB88-vdW": {"outcomes": {"50 to 400 °C": "no growth of TiAl, with solid TiC favoured", "425 to 450 °C": "no growth of TiAl, with solid C favoured", "475 to 500 °C": "no growth of TiAl, with solid C favoured; the co-reactant by itself, from the clean face, goes on depositing its own metal", "525 to 650 °C": "the cycles deposit an excess of the co-reactant's metal, with solid C favoured; the co-reactant by itself, from the clean face, goes on depositing its own metal"}, "°C": [100, 150, 200, 250, 300, 350, 400], "Ti in a cycle": [0, 0, 0, 0, 0, 0, 0], "Al in a cycle": [0, 0, 0.011, 0.011, 0, 0, 0.038], "Ti from the precursor alone, with no sink for its carbon": [0, 0, 0, 0, 0, 0, 0], "Ti from the precursor alone, if its residues can form solids, and its carbon graphite, with no barrier": [0, 0, 0, 0, 0.0065, 0, 0], "still_changing_in_the_last_cycle": "400 °C", "C left in broken ligands by its first dose": [3.7, 5.6, 5.1, 4.3, 3.7, 3.0, 2.3], "at_400_°C_where_the_cycles_give_no_growth": {"left_on_each_nm2": {"C*": 11, "Al*": 7.0, "Al(CH3CH(CH2)CH3)*": 3.2, "N*": 0.61}}}, "RPBE": {"outcomes": {"50 to 650 °C": "no growth of TiAl"}, "°C": [100, 150, 200, 250, 300, 350, 400], "Ti in a cycle": [0, 0, 0, 0, 0, 0, 0], "Al in a cycle": [0, 0, 0, 0, 0, 0, 0], "Ti from the precursor alone, with no sink for its carbon": [0, 0, 0, 0, 0, 0, 0], "Ti from the precursor alone, if its residues can form solids, and its carbon graphite, with no barrier": [0, 0, 0, 0, 0, 0, 0], "C left in broken ligands by its first dose": [0, 0, 0, 0, 0, 0, 0], "at_400_°C_where_the_cycles_give_no_growth": {"left_on_each_nm2": {"Ti*": 0.12}, "most_limiting_step": "Al(CH3CH(CH2)CH3)3* → Al(CH3CH(CH2)CH3)2* + CH3CH(CH2)CH3*, in the dose and purge of Al(CH3CH(CH2)CH3)3. Its barrier on the bare face is 0.07 eV. Made ten times faster both ways, it raises the growth a few cycles later from 1.1e-05 to 3.7e-05, the most of 17 tried that pile up no residue. Over the last 20 of 200 more cycles the mean growth is 3.6e-05 with that haste, and 1.1e-05 without."}}, "rev-vdW-DF2, if every adsorbate crowds every other": {"50 to 650 °C": "no growth of TiAl, with solid TiC favoured"}}, "one_simulated_cycle": {"about": "Cycle 100 of rev-vdW-DF2's simulation at 400 °C, on each nm². Only the largest amounts are given.", "doses": [{"dose": "Ti(N(CH3)2)3Cp", "gases_given_off_less_taken_up": {"C2H2(g)": 0.0054}, "left_after_its_purge": {"C*": 5.9, "Al(CH3CH(CH2)CH3)*": 3.2, "CCHCHC*": 2.4, "Al*": 0.47, "N*": 0.37}, "change_in_solids": {}}, {"dose": "Al(CH3CH(CH2)CH3)3", "gases_given_off_less_taken_up": {"C2H2(g)": 0.012, "CH3C(CH2)CH3(g)": 0.008, "H2(g)": 0.0052}, "left_after_its_purge": {"C*": 5.9, "Al(CH3CH(CH2)CH3)*": 3.2, "CCHCHC*": 2.4, "Al*": 0.47, "N*": 0.37}, "change_in_solids": {}}]}, "simulated_window_up_to_400_°C": {"rev-vdW-DF2": "none", "r²SCAN+rVV10": "none", "optB88-vdW": "none", "RPBE": "none", "agreement": "No functional has one.", "rev-vdW-DF2, if every adsorbate crowds every other": "none"}}